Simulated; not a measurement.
{"formula": "BiGeTe3", "space_group": "P2_1/m", "property": "Bader charges", "method": {"name": "r²SCAN+rVV10, with Bader's analysis of the density", "program": "our DFT code", "known_error": "In our tests on over 100 crystals, our DFT code's and VASP's mean charges of an element differed by 0.01 e in the median, and by about 0.3 e at most, in perchlorates, where our DFT code's match a calculation with all the electrons."}, "notes": ["Sites are numbered by element in the order of the structure's list, and are given only where an element's atoms differ by 0.05 e or more.", "A Bader charge is not an oxidation state: in a salt it's usually smaller, and in an alloy it also counts how the atoms share the space.", "Our own script averages the atoms' charges, and gives any maximum of the density on a bond between two like atoms of a non-metal or metalloid to those atoms.", "Electrons between the atoms, as in an electride, count as an atom's unless the density has a maximum there.", "The values leave out spin–orbit coupling."], "caution": "The crystal's structure or ground state is in some doubt; see the notes after the results.", "values": {"mean_charges_e": {"Bi": 0.73, "Ge": 0.41, "Te": -0.38}, "charges_of_unlike_sites_e": {"Te1": -0.36, "Te2": -0.31, "Te3": -0.48}, "mean_basin_volumes_Å3": {"Bi": 26.4, "Ge": 20.1, "Te": 37.2}}, "structure": {"cell": {"a": 7.369, "b": 4.069, "c": 10.557, "beta": 86.23}, "sites": [["Bi", "2e", 0.0712, 0.25, 0.1748], ["Ge", "2e", 0.4111, 0.25, 0.7813], ["Te", "2e", 0.1155, 0.25, 0.6409], ["Te", "2e", 0.4034, 0.25, 0.3493], ["Te", "2e", 0.7285, 0.25, 1.0155]], "relaxed_in": "r²SCAN+rVV10", "starting_structure": "a calculated one from the Alexandria database"}, "ground_state": {"method": "r²SCAN+rVV10", "program": "our DFT code", "energy_above_hull_meV_per_atom": 84, "magnetic_order": "none"}, "notes_on_the_results": {"notes": ["The remaining notes are on the crystal's structure and ground state.", "The crystal's relaxation moved far from the starting structure.", "The crystal lies 84 meV per atom above another structure of this formula, one built by analogy with a form of SnGeTe₃, in space group P-31m."]}, "run_times": {"this_property": ["Our DFT code, r²SCAN+rVV10 single point with Bader charges (10 atoms, 280 k-points): 16 s on 16 vCPUs (AMD EPYC)."]}}